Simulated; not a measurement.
{"formula": "PaVSiO6", "space_group": "P312", "property": "altermagnetism and spin splitting", "method": {"name": "r²SCAN", "program": "our DFT code", "known_error": "Its classing of a given order agreed with a second analysis for all 137 antiferromagnets in our tests, so it is as sure as the calculated order and structure."}, "notes": ["These values belong to the calculated collinear order, which may well not be the real one, and another order would have others.", "In the calculated order, spins are opposed in half of the V–V pairs at 4.70 Å and in 2/3 at 4.93 Å. The real crystal's pattern can be another.", "The values leave out spin–orbit coupling.", "The remaining notes are on the crystal's structure and ground state.", "Few compounds of Pa have been made, so a missing competing phase is likelier than usual.", "r²SCAN can choose the wrong magnetic order, or give one to a crystal that really has none."], "caution": "The crystal's structure or ground state is in some doubt; see the notes after the results.", "structure": {"cell": {"a": 4.931, "c": 4.697}, "sites": [["Pa", "1a", 0, 0, 0], ["V", "1d", "1/3", "2/3", 0.5], ["Si", "1f", "2/3", "1/3", 0.5], ["O", "6l", 0.371, 0.0293, 0.7164]], "relaxed_in": "r²SCAN", "starting_structure": "a calculated one from the Alexandria database"}, "values": {"is_altermagnet": false, "largest_spin_moment_within_a_sphere_μB": 1.44}, "ground_state": {"method": "r²SCAN", "program": "our DFT code", "energy_above_hull_meV_per_atom": 95, "magnetic_order": "antiferromagnetic"}, "repeats": [{"of": "an analysis of altermagnetism", "report": ["VASP calculated it again in r²SCAN, from its magnetic order and with no atom moved. The largest moment in an atom's sphere is 1.44 μB, where it was 1.44.", "Spin symmetry: it isn't an altermagnet, since a translation takes one spin's atoms to the other's, which makes the two spins' bands the same at every k-point. None of the orders that the ground state searched is one.", "VASP made no search of its own for magnetic orders."], "run_times": {"this_calculation": ["VASP, r²SCAN single point (36 atoms, 16 k-points, spin-polarised, light settings): 28 min on 4 vCPUs (AMD EPYC).", "VASP, r²SCAN single point (36 atoms, 63 k-points, spin-polarised): 26 min on 16 vCPUs (Intel Xeon).", "Together these used 8.7 vCPU-hours."]}}], "notes_on_the_results": {"notes": ["It isn't an altermagnet, since a translation takes one spin's atoms to the other's, which makes the two spins' bands the same at every k-point. None of the orders that were searched is one.", "The remaining notes are on the crystal's structure and ground state.", "Without a U, the gap in r²SCAN of a compound with moments on an open d shell can be several times too narrow."]}}